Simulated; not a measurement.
{"formula": "CaBi2Te4", "space_group": "R-3m", "property": "effective masses", "method": {"name": "r²SCAN+rVV10 without spin–orbit coupling or phonons, as the bare bands' conductivity masses, averaged over each edge's carriers at 300 K", "program": "The DFT code and BoltzTraP2 26.3.1", "known_error": "In our tests on two lead chalcogenides, of whose gaps spin–orbit coupling takes much, masses without it were about four times the measured ones or more."}, "notes": ["A carrier's mass is the harmonic mean over directions.", "The distance to the next band is the least at one k-point, among the states within 0.1 eV of the edge.", "The remaining notes are on the crystal's structure and ground state.", "Without spin–orbit coupling, the gap in r²SCAN+rVV10 of a compound of Pb, Bi or Po can be far wider than the real one, as it is in PbTe and Bi₂Te₃.", "With spin–orbit coupling a gap in r²SCAN+rVV10 is usually too narrow, so it needn't be nearer the real one than the gap without."], "caution": "Some of these results are doubtful; see the notes after them.", "structure": {"cell": {"a": 4.423, "c": 42.693}, "sites": [["Ca", "3a", 0, 0, 0], ["Bi", "6c", 0, 0, 0.4251], ["Te", "6c", 0, 0, 0.1311], ["Te", "6c", 0, 0, 0.2898]], "relaxed_in": "r²SCAN+rVV10", "starting_structure": "a calculated one, made by putting other elements into a structure from the Materials Project or the Crystallography Open Database and relaxing it with the learned potential PET-OMat"}, "values": {"electron_mass_mₑ": 0.23, "electron_masses_by_direction_mₑ": {"in the ab plane": 0.17, "along c": 0.93}, "electron_density_of_states_mass_mₑ": 0.26, "effective_density_of_conduction_states_at_300_K_per_cm3": 3.3e+18, "conduction_bottom_at": "Γ", "distance_to_the_next_conduction_band_eV": 0.27, "hole_mass_mₑ": 0.58, "hole_masses_by_direction_mₑ": {"in the ab plane": 0.42, "along c": 2.3}, "hole_density_of_states_mass_mₑ": 0.6, "effective_density_of_valence_states_at_300_K_per_cm3": 1.2e+19, "valence_top_at": "Γ", "distance_to_the_next_valence_band_eV": 0.47}, "ground_state": {"method": "r²SCAN+rVV10", "program": "dft", "energy_above_hull_meV_per_atom": 23, "magnetic_order": "none"}, "notes_on_the_results": {"notes": ["Spin–orbit coupling, which is left out, takes much of HSE06's gap, so the real masses may be far from these, and even several times lighter.", "Spin–orbit coupling may invert these bands, which would make these masses false."]}, "run_times": {"this_property": ["r²SCAN+rVV10 single point with band energies (7 atoms, 49 k-points, bands at 30 k-points): 7 s on 4 vCPUs (AMD EPYC).", "r²SCAN+rVV10 single point with band energies, 5 runs (7 atoms, 49 k-points): from 8 s (bands at 202 k-points) to 13 s (bands at 320 k-points) on 16 vCPUs (AMD EPYC), summing to 51 s.", "BoltzTraP2, band interpolation and Boltzmann transport (7 atoms, 5 bands, 558 irreducible k-points): 22 s on 4 vCPUs (AMD EPYC).", "Together these used 16 vCPU-minutes."]}}